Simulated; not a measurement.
{"formula": "Y2PtAl3", "space_group": "R-3m", "property": "relaxed structure and formation energy", "method": {"name": "r²SCAN", "program": "dft", "known_error": "On alloys and other crystals with few anions or none in our tests, it missed measured formation enthalpies by 0.05 eV per atom and volumes by 1.5% on average. Its competing phases and elements may have used any of our builds. Put on one zero, their energies agreed within 0.13 meV per atom in nine of ten, but about one magnetic run in fifty ended in another state."}, "notes": ["A learned potential took the relaxation's first steps, and DFT finished it. No distortion of lower symmetry was looked for, except any that an order of spins or orbitals brings, so the crystal may be unstable against one.", "The values with spin–orbit coupling rest on a further run, with no atom moved. All the others leave it out.", "The hull is built from a list of measured and predicted phases of these elements, in the same method. Most of those were relaxed by a learned potential and then loosely by DFT, which in a few left the potential's cell as it was.", "In our tests the cohesive energies of 22 transition metals missed by 0.4 eV per atom on average, and a compound carries its elements' errors in proportion.", "The states at the Fermi level are averaged over about 0.1 eV.", "The formation energy is relative to hcp Y (ferromagnetic in r²SCAN, unlike the real metal; the moments lower that metal by about 40 meV per Y atom), fcc Pt and fcc Al.", "Our list of phases has no other structure of this formula, so none was compared."], "structure": {"cell": {"a": 5.51, "c": 13.211}, "sites": [["Y", "6c", 0, 0, 0.3748], ["Pt", "3a", 0, 0, 0], ["Al", "9d", 0.5, 0, 0.5]], "relaxed_in": "r²SCAN", "before_relaxation": {"source": "a calculated one from the Alexandria database", "space_group": "R-3m", "cell": {"a": 5.539, "c": 13.226}, "sites": [["Y", "6c", 0, 0, 0.3747], ["Pt", "3a", 0, 0, 0], ["Al", "9d", 0.5, 0, 0.5]]}}, "values": {"formation_energy_eV_per_atom": -0.865, "energy_above_hull_meV_per_atom": 48, "cohesive_energy_eV_per_atom": 4.98, "band_gap_eV": 0.0, "states_at_fermi_level_per_eV_per_atom": 0.53, "unenhanced_sommerfeld_coefficient_mJ_per_K2_per_mol_of_atoms": 1.24, "density_g_per_cm3": 6.51, "volume_Å3_per_atom": 19.3, "magnetic_order": "none", "formation_energy_with_spin_orbit_eV_per_atom": -0.859, "band_gap_with_spin_orbit_eV": 0.0, "states_at_fermi_level_with_spin_orbit_per_eV_per_atom": 0.52, "dimensions_of_bonding": 3, "is_polar": false, "nearest_neighbours_Å": {"Pt–Al": 2.72, "Y–Al": 3.18}, "neighbours": {"Y": "9 Al (3 at 3.18 and 6 at 3.21 Å), 3 Pt at 3.23 Å and 4 Y (1 at 3.31 and 3 at 3.37 Å)", "Pt": "6 Al at 2.72 Å and 6 Y at 3.23 Å [icosahedron]", "Al": "2 Pt at 2.72 Å, 4 Al at 2.76 Å and 6 Y (2 at 3.18 and 4 at 3.21 Å) [icosahedron]"}, "lowest_mixture_of_other_formulas": [{"formula": "Y3PtAl5", "space_group": "P-62m", "share_of_atoms": 0.75, "formation_energy_eV_per_atom": -0.804, "structure_is_by_analogy": true}, {"formula": "YPtAl", "space_group": "Pnma", "share_of_atoms": 0.25, "formation_energy_eV_per_atom": -1.241, "structure_is_from": "the Materials Project"}], "energy_above_that_mixture_meV_per_atom": 48}, "notes_on_the_results": {"notes": ["The relaxed crystal is itself among the listed phases, one from Alexandria.", "No lower state came from starting with parallel or opposed spins."]}, "run_times": {"relaxation_and_ground_state": ["The learned potential PET-MAD, first guess at the structure, which DFT may not use (6 atoms): 10 s on 4 vCPUs (AMD EPYC).", "r²SCAN single point, 10 runs: from 4 s (6 atoms, 7×7×7 k-mesh, light settings) to 15 s (12 atoms, 200 k-points, spin-polarised, light settings) on 4 vCPUs (AMD EPYC), summing to 96 s.", "r²SCAN single point, 2 runs (12 atoms, 200 k-points, spin-polarised, light settings): 10 to 12 s each on 16 vCPUs (AMD EPYC).", "r²SCAN relaxation (6 atoms, 7×7×7 k-mesh, 5 steps): 11 s on 4 vCPUs (AMD EPYC).", "r²SCAN relaxation (6 atoms, 9×9×9 k-mesh, 4 steps): 11 s on 16 vCPUs (AMD EPYC).", "r²SCAN single point with band energies (6 atoms, 7×7×7 k-mesh, bands at 189 k-points): 10 s on 4 vCPUs (AMD EPYC).", "r²SCAN single point with density of states (6 atoms, 243 k-points, 1,944-point k-mesh for the density of states): 13 s on 4 vCPUs (AMD EPYC).", "r²SCAN+SOC single point with density of states (6 atoms, 243 k-points, 1,944-point k-mesh for the density of states): 14 s on 16 vCPUs (AMD EPYC).", "Together these used 22 vCPU-minutes."]}}